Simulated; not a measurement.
{"formula": "Bi2S6O21", "space_group": "P-1", "property": "point defect", "of": {"defect": "N on O's site", "site": ["O", "2i", 0.2681, 0.7153, 0.4406]}, "method": {"name": "r²SCAN+rVV10 supercell at one k-point, searched from several starting structures in PBEsol, corrected for its size, and set against HSE06's band edges", "program": "VASP 6.6.1, with our DFT code for the band edges and the permittivity, and pydefect 0.10.1 for the correction", "known_error": "Twenty-four acceptors' levels were 0.26 eV from measured ones on average, and mostly too deep; formation energies were 0.5 eV off for Schottky and Frenkel pairs, nearly all in halides, and a like calculation of neutral oxygen vacancies was 0.8 eV off."}, "notes": ["The remaining notes are on the crystal's structure and ground state.", "A crystal with this formula and space group has been made, but this one began from another, predicted structure, and needn't have the same arrangement of atoms.", "Without spin–orbit coupling, a wide gap in r²SCAN+rVV10 of an oxide of Bi is typically within about 10% of the measured edge of absorption.", "With spin–orbit coupling a gap in r²SCAN+rVV10 is usually too narrow, so it needn't be nearer the real one than the gap without."], "caution": "Some of these results are doubtful; see the notes after them.", "values": {"host_band_gap_eV": 6.02, "stable_charges": [1, 0, -1], "transition_levels": [{"charges": "+1/0", "above_valence_band_eV": 0.75, "below_conduction_band_eV": 5.27}, {"charges": "0/-1", "above_valence_band_eV": 2.02, "below_conduction_band_eV": 4.0}], "formation_energy_with_fermi_level_at_valence_band_top_eV": {"+1": 2.32, "0": 3.07, "-1": 5.08}, "formation_energy_with_fermi_level_in_mid_gap_eV": 2.07, "growth_for_these_energies": {"favours_the_defect": "most", "chemical_potentials_from_elements_at_0_K_eV": {"N": -1.03, "O": -1.68}, "in_equilibrium_with": ["N₂ gas at 1000 K and 1 bar", "elemental S", "solid Bi₂(SO₄)₃ from the Materials Project"]}, "unpaired_electrons": {"+1": 0, "0": 1, "-1": 0}, "capture_of_a_carrier": {"charge_before": 0, "captures": "electron", "zero_phonon_line_eV": 4.0, "relaxation_energy_eV": 1.53, "mean_phonon_energy_meV": 89, "huang_rhys_factor": 17.2, "classical_barrier_to_nonradiative_capture_eV": 1.0, "emission_peak_if_radiative_eV": 2.47, "emission_width_at_300_K_eV": 0.9}}, "structure": {"cell": {"a": 6.54, "b": 10.185, "c": 11.474, "alpha": 91.13, "beta": 97.35, "gamma": 94.39}, "sites": [["Bi", "2i", 0.0906, 0.0944, 0.2668], ["Bi", "2i", 0.3416, 0.4136, 0.7239], ["S", "2i", 0.0838, 0.8098, 0.4493], ["S", "2i", 0.1296, 0.446, 0.2349], ["S", "2i", 0.1658, 0.1698, 0.9296], ["S", "2i", 0.2218, 0.6736, 0.9089], ["S", "2i", 0.4247, 0.0672, 0.7746], ["S", "2i", 0.4673, 0.702, 0.5419], ["O", "2i", 0.0169, 0.5118, 0.6894], ["O", "2i", -0.0118, 0.0975, 0.8615], ["O", "2i", 0.0052, 0.4216, 0.1068], ["O", "2i", 0.029, 0.7978, 0.5672], ["O", "2i", 0.0706, 0.2474, 0.6423], ["O", "2i", 0.166, 0.9414, 0.4234], ["O", "2i", 0.1878, 0.7776, 0.8245], ["O", "2i", 0.1698, 0.165, 0.0545], ["O", "2i", 0.2127, 0.3225, 0.2698], ["O", "2i", 0.2107, 0.302, 0.8885], ["O", "2i", 0.2477, 0.7121, 0.0296], ["O", "2i", 0.2681, 0.7153, 0.4406], ["O", "2i", 0.2396, 0.0076, 0.7032], ["O", "2i", 0.2905, 0.5474, 0.2191], ["O", "2i", 0.3686, 0.5831, 0.8756], ["O", "2i", 0.381, 0.6272, 0.6325], ["O", "2i", 0.4115, 0.0191, 0.2044], ["O", "2i", 0.364, 0.0869, 0.9072], ["O", "2i", 0.4058, 0.3741, 0.5253], ["O", "2i", 0.4472, 0.1668, 0.4233], ["O", "2i", 0.5107, 0.803, 0.2637]], "relaxed_in": "r²SCAN+rVV10", "starting_structure": "a calculated one from the Alexandria database"}, "ground_state": {"method": "r²SCAN+rVV10", "program": "our DFT code", "energy_above_hull_meV_per_atom": 0, "magnetic_order": "none"}, "notes_on_the_results": {"notes": ["Charges from +1 to −1 were calculated, in a supercell of 116 atoms whose images lie 11.7 Å apart. There, at one mean-value k-point, away from Γ, VASP relaxed eleven defect structures with PBEsol, and then, with r²SCAN+rVV10, the best at each charge that the defect held. A relaxation stops, often at its first step in the second functional, once it is predicted to gain under 4 meV more in the first or 8 meV in the second, and that gain is counted. One that runs out of steps may have up to 50 meV left. The size correction (after Kumagai and Oba) uses a static permittivity of 10.0 to 16.1 by axis. Of three sites it is on the one that is lowest at a charge of −1, by 1.12 and 1.80 eV in PBEsol. Its other charges were started only there, and on another site its levels may differ. Of the 21 sites that O has, only three were calculated.", "Aligned by the mean electrostatic potential, HSE06's valence-band top lies 0.75 eV below r²SCAN+rVV10's, and its conduction-band bottom 0.34 eV above r²SCAN+rVV10's, whose gap is 4.92 eV with the supercell's settings. These values leave out spin–orbit coupling, which narrows the ground state's gap by 1.12 eV. Unless it is said below, a deep level stays put while those edges move, so its depth changes by that edge's shift.", "At a charge of −1, it has 2 S at 1.56 Å, where O had 2 S at 1.61 to 1.65 Å. At a charge of 0, with one unpaired electron and 63% of the atoms' spin on one N, it has 2 S at 1.65 Å, where O had 2 S at 1.61 to 1.65 Å. At a charge of +1, it has 1 O at 1.62 Å and 2 S at 1.64 to 1.78 Å, where O had 2 S at 1.61 to 1.65 Å, and lies 0.4 Å off the site.", "At a charge of 0 the defect can capture an electron from the conduction-band bottom, which frees 4.00 eV. The atoms then move, by 3.5 amu^½ Å in mass-weighted distance, and give 1.53 eV to phonons, so the emission peaks at 2.47 eV. Of that relaxation, 0.48 eV is the correction for the cell's size, mostly for the ions' polarisation beyond it. The motion and its forces are only those within the cell. By the forces that set off that motion, the phonons' mean energy is 89 meV, and so the Huang–Rhys factor is 17. That makes the band 0.87 eV wide at half its height in the cold, and 0.90 eV at 300 K. The two states' parabolas cross 1.00 eV up, which is the classical barrier to capture without light. Any error in HSE06's gap passes into these energies. Stiff modes rule the phonons' mean energy, so the Huang–Rhys factor is a lower bound. The electron is taken from its band's edge, though by this method it first traps itself in this crystal, by 2.37 eV, which would lower the zero-phonon line by as much. In our tests in GaN, this method's emission peaks were 0.15 to 0.9 eV too low.", "N₂ and O₂ are taken as no richer than at 1000 K and 1 bar, and all else is at 0 K. With the Fermi level less than 0.94 eV below the conduction-band bottom its energy is below zero, so it would form until it had pushed the Fermi level back.", "The level (+1/0) lies inside r²SCAN's own valence band, and would leave the gap if it moved with that edge to HSE06's. By this method, the last hole at a charge of +1 is bound hardly more deeply, if at all, than one that traps itself in the perfect crystal, which gains 1.32 eV with its self-interaction avoided. So it may belong or pass to the host, and that charge may not be stable. Only the nearest neighbours are listed, so longer bonds may be left out. In such a compound of Bi, HSE06's gap may be too wide as well as too narrow, and the levels' depths err with it. The edges' error also passes into the formation energies of charged states, and of those with a shallow or localised carrier.", "The remaining notes are on the crystal's structure and ground state.", "The crystal's relaxation moved far from the starting structure.", "The crystal's strongest bonds, judged by their lengths, formed layers before its relaxation, and now form a three-dimensional network.", "The ground state's band edges weren't searched for again with spin–orbit coupling, so its gap with that may be too wide."]}, "run_times": {"this_property": ["Our DFT code, r²SCAN single point, 2 runs (58 atoms): 14 s (16 k-points) and 39 s (60 k-points) on 16 vCPUs (AMD EPYC).", "Our DFT code, r²SCAN single point with band energies, 2 runs (58 atoms, 16 k-points): 20 s (bands at 14 k-points) and 51 s (bands at 63 k-points) on 16 vCPUs (AMD EPYC).", "Our DFT code, HSE06 single point with band energies (58 atoms, 8 k-points, bands at 1 k-point): 5.6 min on 32 vCPUs (AMD EPYC).", "Our DFT code, r²SCAN single point with band energies (58 atoms, 32 k-points, bands at 4 k-points): 27 s on 16 vCPUs (AMD EPYC).", "Our DFT code, r²SCAN DFPT Γ-point phonons, permittivity and Born charges with their ground state (58 atoms, 16 k-points, further k-points of its own for the field's response): 5.2 min on 16 vCPUs (AMD EPYC).", "pydefect, finite-size charge corrections, 12 runs: 3 to 7 s each on 4 vCPUs (AMD EPYC), summing to 53 s.", "Its runs, timed or not, include those on the perfect crystal, and any on an element, but not those behind its hull of competing phases."]}}